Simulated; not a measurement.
{"formula": "PdAs2O6", "space_group": "P-31m", "property": "lattice thermal conductivity", "of": {"temperature_K": 300}, "method": {"name": "the phonons' Boltzmann equation with three-phonon, four-phonon and isotope scattering but none by spins, and wave-like tunnelling between branches, on forces from r²SCAN", "program": "The DFT code, phono3py 4.13 and FourPhonon 1.3, with our own scripts for the force constants", "known_error": "In our test of r²SCAN near 300 K on 44 crystals that are bonded in three dimensions, it lay typically 13% above single crystals' measured values and 50% above polycrystals', and one in ten was off by a factor of 2. None of those was a metal or a magnet, or held hydrogen."}, "notes": ["The crystal is taken as perfectly ordered, and any mixing of its elements on one kind of site, as in a solid solution, would usually lower the conductivity, and greatly if their masses differ widely.", "The conductivity is a mean over directions, for the perfect lattice as it is at 0 K, whether or not that survives to this temperature.", "The force constants were fitted to the forces in 52 randomly displaced supercells, with Born charges found by perturbation theory with PBEsol+U, on the crystal as relaxed in that, with a U of 3.5 eV on Pd.", "The forces are those of the antiferromagnetic state that was calculated, at 0 K. Heat that the spins carry is left out, and so is their scattering of phonons. That scattering would lower the lattice's part, above all where the spins are disordered. In our test at 300 K, MnF₂, MnO and MnTe, and NiO and Fe₂O₃ with a U, came out at 0.7 to 1.4 times their measured conductivities, but Cr₂O₃ at 3.4 times.", "The strongest bonds set the cubic forces' share, which says little of a loosely held atom.", "The carriers' medians are weighted by the heat that each mode carries, and that of the free path needn't be the product of the other two. These medians follow whichever modes still carry the heat, so more scattering can raise them.", "Branches are counted from the lowest at each wavevector.", "The phonons' mesh has 1,331 wavevectors, and a listed mode's share of the heat is that of all its equivalent wavevectors together. The modes nearest Γ also stand for the longer waves that the mesh misses, so their shares, and those of the lowest frequencies, depend on the mesh.", "Tunnelling between branches is in the conductivity, and is left out of the shares of the heat and of the medians.", "The grains' walls are taken to scatter every phonon. The values by axis within one grain have the bulk crystal's tunnelling.", "The heat capacity and the diffusivity too are the vibrations' alone.", "Wavevectors q are in the reciprocal axes of the conventional cell.", "The remaining notes are on the crystal's structure and ground state.", "r²SCAN can choose the wrong magnetic order, or give one to a crystal that really has none."], "caution": "The crystal's structure or ground state is in some doubt; see the notes after the results.", "values": {"conductivity_W_per_m_K": 21, "conductivity_by_axis_W_per_m_K": {"a": 25, "b": 25, "c": 14}, "isotopically_pure_conductivity_W_per_m_K": 21, "conductivity_in_100_nm_grains_W_per_m_K": 12, "conductivity_by_axis_within_one_100_nm_grain_W_per_m_K": {"a": 14, "b": 14, "c": 7.0}, "frequency_below_which_heat_is_carried_in_100_nm_grains_cm-1": {"50%": 110, "90%": 346}, "percent_of_heat_by_the_lowest_three_branches_in_100_nm_grains": 69, "lattice_thermal_diffusivity_mm2_per_s": 7.8, "isochoric_heat_capacity_MJ_per_m3_K": 2.72, "heat_carriers": {"median_free_path_nm": 81, "median_speed_km_per_s": 3.6, "median_lifetime_ps": 20, "percent_of_heat_capacity_that_carries_half_the_heat": 1.4}, "frequency_below_which_heat_is_carried_cm-1": {"50%": 88, "90%": 242}, "percent_of_heat_by_frequency_cm-1": {"0 to 50": 12, "50 to 100": 46, "100 to 150": 23, "150 to 200": 4, "200 to 250": 6, "250 to 300": 2, "300 to 350": 1, "350 to 400": 2, "over 400": 3}, "percent_of_heat_by_branch": {"1": 26, "2": 27, "3": 28, "4": 2, "5": 1, "6": 1, "7 to 27": 15}, "modes_that_carry_the_most_heat": [{"branch": 3, "at": "q = (1/11, 0, 0)", "equivalent_wavevectors": 6, "frequency_cm-1": 56, "speed_km_per_s": 7.6, "lifetime_ps": 68, "percent_of_heat": 6.7}, {"branch": 3, "at": "q = (1/11, 0, 1/11)", "equivalent_wavevectors": 12, "frequency_cm-1": 65, "speed_km_per_s": 7.0, "lifetime_ps": 43, "percent_of_heat": 6.0}, {"branch": 1, "at": "q = (1/11, 0, 1/11)", "equivalent_wavevectors": 12, "frequency_cm-1": 36, "speed_km_per_s": 3.7, "lifetime_ps": 72, "percent_of_heat": 2.9}, {"branch": 2, "at": "q = (1/11, 0, 1/11)", "equivalent_wavevectors": 12, "frequency_cm-1": 37, "speed_km_per_s": 4.1, "lifetime_ps": 53, "percent_of_heat": 2.5}, {"branch": 3, "at": "q = (0, 0, 1/11)", "equivalent_wavevectors": 2, "frequency_cm-1": 36, "speed_km_per_s": 5.5, "lifetime_ps": 120, "percent_of_heat": 2.0}, {"branch": 3, "at": "q = (1/11, 1/11, 0)", "equivalent_wavevectors": 6, "frequency_cm-1": 95, "speed_km_per_s": 7.0, "lifetime_ps": 25, "percent_of_heat": 1.5}, {"branch": 2, "at": "q = (2/11, −1/11, 1/11)", "equivalent_wavevectors": 6, "frequency_cm-1": 53, "speed_km_per_s": 3.8, "lifetime_ps": 89, "percent_of_heat": 1.5}, {"branch": 3, "at": "q = (1/11, 0, 2/11)", "equivalent_wavevectors": 12, "frequency_cm-1": 85, "speed_km_per_s": 5.7, "lifetime_ps": 20, "percent_of_heat": 1.5}], "heat_capacity_weighted_anharmonic_linewidth_percent_of_frequency": 0.79, "cubic_forces_at_classical_thermal_displacements_percent_of_harmonic": 12, "four_phonon_percent_of_heat_carrying_phonons_scattering": 3, "tunnelling_percent_of_conductivity": 1}, "structure": {"cell": {"a": 4.842, "c": 4.688}, "sites": [["Pd", "1a", 0, 0, 0], ["As", "2d", "1/3", "2/3", 0.5], ["O", "6k", 0.3719, 0, 0.2838]], "relaxed_in": "r²SCAN", "starting_structure": "a calculated one from the Materials Project"}, "ground_state": {"method": "r²SCAN", "program": "dft", "energy_above_hull_meV_per_atom": 0, "magnetic_order": "antiferromagnetic"}, "notes_on_the_results": {"notes": ["The conductivity would be 3% higher without four-phonon scattering, and 1% higher in the relaxation-time approximation.", "Our own correction for the longest sound waves, which phono3py's mesh samples poorly, gives 10% of the conductivity.", "By the fitted force constants, the lowest optical mode at Γ is 167 cm⁻¹, moving the atoms mostly along c, with 64% of its kinetic energy on Pd, 26% on O and 11% on As; and the lowest mode of the waves that double the cell, at A, is 99 cm⁻¹, moving the atoms mostly perpendicular to c, with 65% of its kinetic energy on As and 35% on O.", "A separate calculation of its harmonic spectrum, by frozen waves, found no imaginary mode at its own wavevectors.", "The remaining notes are on the crystal's structure and ground state.", "Without a U, the gap in r²SCAN of a compound with moments on an open d shell can be several times too narrow."]}, "run_times": {"this_property": ["Drawing of randomly displaced supercells: 2 s on 4 vCPUs (AMD EPYC).", "r²SCAN single point, 56 runs (spin-polarised): from 13 s (54 atoms, 2×2×2 k-mesh) to 93 s (90 atoms, 18 k-points) on 16 vCPUs (AMD EPYC), summing to 34 min.", "PBEsol+U single point, 2 runs (18 atoms, spin-polarised): 8 s (75 k-points) and 18 s (256 k-points) on 4 vCPUs (AMD EPYC).", "PBEsol+U relaxation (18 atoms, 75 k-points, spin-polarised, 6 steps): 9 s on 16 vCPUs (AMD EPYC).", "PBEsol+U single point with band energies, 3 runs (18 atoms, 256 k-points, spin-polarised): from 11 s (bands at 22 k-points) to 16 s (bands at 55 k-points) on 16 vCPUs (AMD EPYC), summing to 41 s.", "PBEsol+U DFPT permittivity and Born charges with their ground state (18 atoms, 75 k-points, 6×6×6 k-mesh for the field's response in a reduced basis, spin-polarised): 1.8 min on 16 vCPUs (AMD EPYC).", "phono3py and FourPhonon, phonon Boltzmann transport with three-phonon scattering and randomly sampled four-phonon processes, after a fit of force constants to given forces (9 atoms, 1,331 three-phonon q-points): 5.3 min on 16 vCPUs (AMD EPYC).", "Together these used 11 vCPU-hours."]}}